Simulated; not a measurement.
{"formula": "V5CrMn4", "space_group": "P4/mmm", "property": "plasma frequency and Fermi velocity", "method": {"name": "r²SCAN", "program": "The DFT code and BoltzTraP2 26.3.1", "known_error": "In our tests on 28 metals, its plasma frequencies missed the measured ones by 13% in the median and were mostly too high, most of all in the magnets Fe and FeSn, at 1.7 and 2.6 times the measured."}, "notes": ["BoltzTraP2 interpolated the bands from 162 irreducible k-points. The sums over the Fermi surface are at 300 K, without spin–orbit coupling. The plasma frequency is Drude's, unscreened. All electrons are taken to have one mean free path λ, which isn't calculated. Correlations that make electrons heavier are left out.", "These are the figures of the magnetic order that is given, and can change much with that order.", "The remaining notes are on the crystal's structure and ground state.", "r²SCAN puts the magnetic metals Cr, Fe and Co too low in energy beside many of their compounds, so one that has been made can seem unstable, most of all where that element is among its competing phases.", "r²SCAN can give a metal moments that are too large, or that the real one lacks, and can choose the wrong order.", "r²SCAN's large moments on V made several metals' volumes over 5% too large in our tests."], "structure": {"cell": {"a": 2.962, "c": 14.757}, "sites": [["V", "1a", 0, 0, 0], ["V", "2g", 0, 0, 0.201], ["V", "2g", 0, 0, 0.4013], ["Cr", "1d", 0.5, 0.5, 0.5], ["Mn", "2h", 0.5, 0.5, 0.1002], ["Mn", "2h", 0.5, 0.5, 0.3001]], "relaxed_in": "r²SCAN", "starting_structure": "a calculated one from the Open Quantum Materials Database"}, "values": {"plasma_frequency_eV": 3.61, "rms_fermi_velocity_1e5_m_per_s": 3.87, "resistivity_times_mean_free_path_1e-16_ohm_m2": 16.4, "lowest_plasma_frequency_eV": 3.14, "highest_plasma_frequency_eV": 3.83, "resistivity_times_mean_free_path_along_best_axis_1e-16_ohm_m2": 14.4, "resistivity_times_mean_free_path_along_worst_axis_1e-16_ohm_m2": 22.7, "spin_polarisation_of_current_percent": -13}, "ground_state": {"method": "r²SCAN", "program": "dft", "energy_above_hull_meV_per_atom": 4, "magnetic_order": "ferrimagnetic"}, "notes_on_the_results": {"notes": ["The plasma frequency is 3.83 eV in the ab plane and 3.14 along c, with a root mean square of 3.61.", "The resistivity times λ is 14.4 × 10⁻¹⁶ Ω m² in the ab plane and 22.7 along c, with a harmonic mean of 16.4.", "The mean plasma frequency is 2.38 eV for the majority spin and 2.71 eV for the minority spin, which add in squares. In these sums the two spins have 0.17 and 0.26 states per eV and atom, with root-mean-square velocities of 4.09 and 3.73 × 10⁵ m/s. With one relaxation time, the current's spin polarisation is 13%, in favour of the minority spin."]}, "run_times": {"this_property": ["r²SCAN single point with band energies, 3 runs (10 atoms, 676 k-points, spin-polarised): from 18 s (bands at 77 k-points) to 31 s (bands at 320 k-points) on 16 vCPUs (AMD EPYC), summing to 71 s.", "BoltzTraP2, band interpolation and Boltzmann transport, 2 runs (10 atoms): 10 s (22 bands, 77 irreducible k-points) and 12 s (21 bands, 162 irreducible k-points) on 4 vCPUs (Intel Xeon).", "Together these used 20 vCPU-minutes."]}}